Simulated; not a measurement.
{"formula": "ZnAl2Te4", "space_group": "I-4", "property": "point defect", "of": {"defect": "Al on Zn's site"}, "method": {"name": "HSE06 supercell at one k-point, with the atoms held where r²SCAN+rVV10 left them after a search in PBEsol, and corrected for its size", "program": "VASP 6.6.1, with our DFT code for the band gap and the permittivities, and pydefect 0.10.1 for the correction", "known_error": "This sort of defect wasn't checked systematically, but donors' levels deeper than 0.1 eV were 0.3 eV from measured ones on average, and anion vacancies' 0.5 eV."}, "notes": ["Charges from +1 to −1 were calculated, in a supercell of 56 atoms whose images lie 12.0 Å apart. There, at one mean-value k-point, away from Γ, VASP relaxed twelve defect structures with PBEsol, and then, with r²SCAN+rVV10, the best at each charge that the defect held. A relaxation stops, often at its first step in the second functional, once it is predicted to gain under 4 meV more in the first or 8 meV in the second, and that gain is counted. One that runs out of steps may have up to 50 meV left. The size correction (after Kumagai and Oba) uses a static permittivity of 9.6 to 9.8 by axis.", "Only the nearest neighbours are listed, so longer bonds may be left out.", "The remaining notes are on the crystal's structure and ground state.", "The gap in r²SCAN+rVV10 is typically 20 to 30% too narrow, by our tests.", "With spin–orbit coupling a gap in r²SCAN+rVV10 is usually too narrow, so it needn't be nearer the real one than the gap without."], "caution": "Some of these results are doubtful; see the notes after them.", "values": {"host_band_gap_eV": 2.44, "stable_charges": [1, -1], "transition_levels": [{"charges": "+1/-1", "above_valence_band_eV": 2.15, "below_conduction_band_eV": 0.29}]}, "structure": {"cell": {"a": 6, "c": 11.829}, "sites": [["Zn", "2a", 0, 0, 0], ["Al", "2b", 0, 0, 0.5], ["Al", "2c", 0, 0.5, 0.25], ["Te", "8g", 0.2349, 0.2617, 0.6328]], "relaxed_in": "r²SCAN+rVV10", "starting_structure": "a calculated one from the Materials Project"}, "ground_state": {"method": "r²SCAN+rVV10", "program": "our DFT code", "energy_above_hull_meV_per_atom": 0, "magnetic_order": "none"}, "notes_on_the_results": {"notes": ["VASP then ran HSE06 on three of the defect's structures and on the perfect cell, with the atoms held. Those are the states that were stable in r²SCAN or might become so, and the hybrid hasn't tested any other charge. The valence-band top is the perfect cell's highest level, moved by r²SCAN's step from its k-point to the true top, and the gap of 2.4 eV is HSE06's by our DFT code. These values leave out spin–orbit coupling, which narrows the ground state's gap by 0.27 eV.", "As the Fermi level rises through the gap, the defect's charge goes from +1 to −1. (+1/−1) lies 2.15 eV above the valence-band top and 0.29 eV below the conduction-band bottom. It takes more than one electron at once (negative U), and there the charge 0 lies 0.24 eV higher by a hydrogen-like estimate.", "Counting from the valence-band top, the study from r²SCAN+rVV10's energies, in the same gap, has (+1/−1) at 2.13 eV.", "At a charge of +1, it has 4 Te at 2.66 Å, where Zn had 4 Te at 2.65 Å. At a charge of −1, it has 3 Te at 2.73 to 2.84 Å and 2 Al at 2.84 to 2.94 Å, where Zn had 4 Te at 2.65 Å (of which 1 Te is now 4.28 Å away), and lies 1.8 Å off the site.", "HSE06 often makes so wide a gap too narrow, by a few tenths of an eV or, in the widest, by over 2 eV, so levels may lie further from one edge or both than is given, and one just inside the true gap may be missed."]}, "run_times": {"this_property": ["Our DFT code, r²SCAN single point, 2 runs (7 atoms): 8 s (4×4×4 k-mesh) and 13 s (200 k-points) on 4 vCPUs (AMD EPYC).", "Our DFT code, r²SCAN single point with band energies, 3 runs (7 atoms): from 8 s (5×5×5 k-mesh, bands at 4 k-points) to 15 s (4×4×4 k-mesh, bands at 62 k-points) on 4 vCPUs (AMD EPYC), summing to 37 s.", "Our DFT code, HSE06 single point with band energies (7 atoms, 4×4×4 k-mesh, bands at 2 k-points): 48 s on 16 vCPUs (AMD EPYC).", "Our DFT code, r²SCAN DFPT Γ-point phonons, permittivity and Born charges with their ground state (7 atoms, 75 k-points, 7×7×7 k-mesh for the density and further k-points of its own for the field's response): 44 s on 16 vCPUs (AMD EPYC).", "pydefect, finite-size charge corrections, 13 runs: 2 to 3 s each on 4 vCPUs, summing to 34 s.", "Its runs, timed or not, include those on the perfect crystal, and the semilocal search for the defect's structures."]}}